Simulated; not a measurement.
{"formula": "C14H14CoO7", "space_group": "C2/c", "property": "band gap", "method": {"name": "HSE06, without phonons or spin–orbit coupling", "program": "dft", "known_error": "In our tests on 44 magnetic insulators of 3d metals, HSE06 missed the measured gap, mostly an edge of absorption, by 0.7 eV on average, and was usually too wide."}, "notes": ["Whether the gap is direct is judged in the zone of the magnetic cell, which is twice as large as the crystal's primitive cell and folds its bands.", "Excitations within a partly filled d shell can absorb light far below this gap.", "The remaining notes are on the crystal's structure and ground state.", "r²SCAN+rVV10 can choose the wrong magnetic order, or give one to a crystal that really has none."], "caution": "The crystal's structure or ground state is in some doubt; see the notes after the results.", "values": {"band_gap_eV": 3.64, "gap_type": "indirect", "least_direct_gap_eV": 3.76}, "structure": {"cell": {"a": 6.744, "b": 31.687, "c": 6.09, "beta": 96.06}, "sites": [["Co", "4a", 0, 0, 0], ["H", "8f", 0.0326, 0.4387, 0.3806], ["H", "8f", 0.097, 0.2091, 0.0975], ["H", "8f", 0.0881, 0.1311, 0.0974], ["H", "8f", 0.1053, 0.2673, 0.4293], ["H", "8f", 0.1146, 0.3451, 0.4356], ["H", "8f", 0.1772, 0.4911, 0.2188], ["H", "8f", 0.2201, 0.4588, 0.7001], ["C", "4e", 0, 0.6029, 0.25], ["C", "4e", 0, 0.65, 0.25], ["C", "4e", 0, 0.7386, 0.25], ["C", "4e", 0, 0.7851, 0.25], ["C", "4e", 0, 0.8736, 0.25], ["C", "4e", 0, 0.9204, 0.25], ["C", "8f", 0.0493, 0.1486, 0.9462], ["C", "8f", 0.051, 0.1923, 0.9456], ["C", "8f", 0.0579, 0.2841, 0.5698], ["C", "8f", 0.0627, 0.3278, 0.5721], ["O", "4e", 0, 0.4569, 0.25], ["O", "8f", 0.0227, 0.0612, 0.9354], ["O", "8f", 0.1052, 0.4158, 0.6198], ["O", "8f", 0.2149, 0.0126, 0.2804]], "relaxed_in": "r²SCAN+rVV10", "starting_structure": "a measured one from the Crystallography Open Database"}, "ground_state": {"method": "r²SCAN+rVV10", "program": "dft", "energy_above_hull_meV_per_atom": 128, "band_gap_eV": 1.41, "magnetic_order": "antiferromagnetic"}, "notes_on_the_results": {"notes": ["The remaining notes are on the crystal's structure and ground state.", "In its magnetic order, a distortion strains the crystal by up to 0.3% and shifts atoms by up to 0.02 Å, which is averaged out in the structure that is given."]}, "run_times": {"this_property": ["HSE06 single point with band energies (144 atoms, 4 k-points, bands at 3 k-points, spin-polarised): 3.2 min on 32 vCPUs (AMD EPYC)."]}}